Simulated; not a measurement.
{"step": "Zn(C2H5)(dmap)* → Zn(dmap)* + C2H5*", "abbreviations": {"dmap": "1-dimethylamino-2-propoxide, C5H12NO"}, "face": "Cu(111)", "about": "Part of a network of reactions for the thermal atomic layer deposition of Cu on itself. The slab was cut from the crystal at rev-vdW-DF2's lattice (a = 3.608 Å), and is 6.2 Å thick, with its lowest 50% of atoms held. In rev-vdW-DF2's tests of this slab with Cl, CO and an adatom, a finer k-mesh than the energies' moved an energy of adsorption by up to 0.02 eV (1.4%), a wider cell (where the site was the same) by 0.03 eV (2.2%), and more held layers by 0.04 eV (3.0%), where the percentages are of those energies' mean size.", "method": "Plane-wave PAW DFT in our DFT code. rev-vdW-DF2 made the structures and vibrations, from starts that learned potentials proposed, and r²SCAN+rVV10, optB88-vdW and RPBE are single points on those structures. optB88-vdW is close kin to rev-vdW-DF2, so their agreement shows little, and RPBE has no dispersion, so it binds large fragments too weakly. A star marks what is adsorbed. Each fragment is alone in its cell on a clean face, where a film that grows is crowded and rough. Energies are electronic, with no zero-point energy unless they say so. The slab is Cu100, with its lowest 50 atoms held, in a cell of 1.41 nm² by 25 Å, with a dipole correction. Its k-mesh is 2×2 shifted for structures and 3×3 shifted for energies, which are extrapolated from a Gaussian smearing of 0.2 eV. Each energy had a search for lower electronic states. rev-vdW-DF2's also tested for a magnet, and the other methods have spin only where it found one. Wavenumbers are with the slab held still, so by the reduced mass the stretch of a bond to one of its atoms is too low, by up to about half where that atom is much the lighter. Reactants and products are each at their lowest found, and apart, from runs that aren't among those timed here. Free molecules and solids were relaxed in rev-vdW-DF2 too, in cells and meshes of their own, and each method has one cutoff for them and the slab. Atoms count as bonded within 1.22 times the sum of their covalent radii plus 0.1 Å, and hollows of different stacking aren't told apart.", "search": "The learned potential PET-MAD began 18 scans and 40 guesses with the bonds half made, and refined the lowest, which it also tried at 24 other places. Another learned potential climbed from 32 copies of the lowest tops. DFT tried 4 of the lowest paths, and a lower one may exist. Moves between sites and conformers are taken to be faster than the step. One calculator jumped between all these structures, which is the likely cause of any warning on its trajectory's energy.", "known_errors": ["Against 15 barriers of small molecules on Ru, Rh, Ir and NiAl, derived from measurements (three are those of functionals that match molecular beams, one of them RPBE), the mean absolute error was 0.41 eV (46% of the mean size) in rev-vdW-DF2, 0.50 (55%) in r²SCAN+rVV10, 0.35 (39%) in optB88-vdW and 0.16 (18%) in RPBE. On average rev-vdW-DF2 put the 7 from the gas 0.56 eV (77%) too low, the 5 splittings on the surface 0.29 eV (31%) too low and the 3 recombinations 0.28 eV (22%) too high. In rev-vdW-DF2, 29 differences between them of over 0.2 eV (0.87 on average) were 58% off, and 86% had the right sign. So rev-vdW-DF2 missed our pass mark (0.2 eV and 25%, with differences under 50% off and 85% right in sign). RPBE met it. Trends between faces are barely tested. No measured case had a halogen, a precursor or a large ligand, or was on Mo or a silicide.", "In all 26 whole reactions that were checked against tabulated enthalpies (of metal halides, carbonyls and RuO₄), all four methods put the way from the gaseous precursor to the film too far uphill, by a mean 1.6 to 1.9 eV a molecule (47% to 57% of the mean size). Their spread doesn't show this error, and how it's shared among the steps is unknown.", "A random 162 steps were searched again on PET-MAD alone, about three times as hard and from another seed. In rev-vdW-DF2 its top was over 0.1 eV lower (about 14% of a typical barrier) in 24, and that much higher in 11. Only 10 of the lower ones were converged saddles that lead to the products, and those were at most 0.5 eV lower.", "As a test of the program alone, VASP made r²SCAN+rVV10 single points on the same structures for 1099 steps of smaller fragments without spin. Its barriers differed from our DFT code's by a mean 0.004 eV (0.6% of their mean size), and by at most 0.03."], "outcome": "The top is a saddle that was converged on DFT's forces, with a negative curvature along its mode. DFT relaxations from its two sides gave the structures before and after it. Those could stop at 0.05 eV/Å, so either may be a shelf and no true minimum.", "top_above_the_reactants_eV": {"rev-vdW-DF2": 0.38, "r²SCAN+rVV10": 0.23, "optB88-vdW": 0.43, "RPBE": 0.59, "range": "0.36 eV, 88% of their mean size (0.20 eV without RPBE)"}, "top_above_the_free_molecule_eV": {"rev-vdW-DF2": -1.13, "r²SCAN+rVV10": -1.75, "optB88-vdW": -1.26, "RPBE": 0.74, "range": "2.49 eV, 204% of their mean size (0.62 eV without RPBE)", "signs": "differ, but only by RPBE's"}, "reaction_energy_eV": {"rev-vdW-DF2": 0.06, "r²SCAN+rVV10": -0.05, "optB88-vdW": 0.13, "RPBE": 0.08, "range": "0.18 eV, of values near zero (0.18 eV without RPBE)", "signs": "differ"}, "rates": {"about": "By transition-state theory, at kT/h over the highest in free energy of the top and the two sides, with no tunnelling, diffusion or count of equivalent paths. Where two fragments meet, a constant is per site, and is to be multiplied by both coverages. The adsorbate's atoms vibrate harmonically on a rigid slab, with imaginary modes and those under 50 cm⁻¹ raised to that, which understates the entropy of what is loosely bound.", "°C": [200, 300, 400], "forward": {"rev-vdW-DF2_zero_point_change_to_the_top_eV": -0.01, "rev-vdW-DF2_prefactor_over_the_top_at_300_°C_per_s": "7.4e+11", "log10_rate_constant_per_s": {"rev-vdW-DF2": [8.0, 8.7, 9.2], "r²SCAN+rVV10": [9.5, 9.9, 10.2], "optB88-vdW": [7.4, 8.2, 8.7], "RPBE": [5.7, 6.8, 7.6], "range": [3.8, 3.1, 2.6], "range_without_RPBE": [2.1, 1.7, 1.5]}}, "backward": {"rev-vdW-DF2_zero_point_change_to_the_top_eV": 0.0, "rev-vdW-DF2_prefactor_over_the_top_at_300_°C_per_s": "6.4e+11", "log10_rate_constant_per_s": {"rev-vdW-DF2": [8.5, 9.0, 9.4], "r²SCAN+rVV10": [8.8, 9.3, 9.7], "optB88-vdW": [8.6, 9.2, 9.5], "RPBE": [6.4, 7.3, 8.0], "range": [2.4, 2.0, 1.7], "range_without_RPBE": [0.3, 0.3, 0.3]}}, "from_the_gas": {"about": "Of an ideal gas that is trapped at every collision, and then either leaves or takes this step, on 15 sites a nm².", "collisions_per_site_and_s_at_10_Pa": [5800.0, 5200.0, 4800.0], "log10_chance_per_collision": {"rev-vdW-DF2": [0.0, 0.0, 0.0], "r²SCAN+rVV10": [0.0, 0.0, 0.0], "optB88-vdW": [0.0, 0.0, 0.0], "RPBE": [-14.4, -12.9, -11.8], "range": [14.4, 12.9, 11.8], "range_without_RPBE": [0.0, 0.0, 0.0]}}}, "in_rev-vdW-DF2": {"apart": {"Zn(C2H5)(dmap)*": "Zn to 3 Cu; O to 1 Cu", "Zn(dmap)*": "Zn to 3 Cu; O to 1 Cu", "C2H5*": "C to 2 Cu"}, "along_the_path": {"before": {"eV_against_the_top_on_the_structures_mesh": -0.36, "parting_Zn1–C2_Å": 2.02, "bonded": "Zn to 2 Cu; O to 1 Cu"}, "top": {"eV_against_the_top_on_the_structures_mesh": 0.0, "parting_Zn1–C2_Å": 2.46, "bonded": "Zn to 3 Cu; C to 1 Cu; O to 1 Cu"}, "after": {"eV_against_the_top_on_the_structures_mesh": -0.39, "parting_Zn1–C2_Å": 3.97, "bonded": "Zn to 3 Cu; C to 1 Cu; O to 1 Cu"}}, "at_the_top": {"bonds_to_the_slab_Å": {"Zn1–Cu(s)": [2.37, 2.4, 2.82], "C2–Cu(s)": [2.15], "O15–Cu(s)": [2.03]}, "own_bonds_Å": {"C2–C5": 1.53, "C9–C13": 1.52, "Zn1–O15": 2.02, "C13–O15": 1.41, "C13–C16": 1.53, "Zn1–N19": 2.13, "C16–N19": 1.49, "N19–C20": 1.48, "N19–C24": 1.48}, "bader_charge_e": -0.09, "bader_charges_e": {"Zn1": 0.73, "C2": -0.28, "C5": 0.02, "C9": 0.02, "C13": 0.53, "O15": -1.09, "C16": 0.28, "N19": -0.97, "C20": 0.31, "C24": 0.29}, "work_function_eV": {"clean": 5.04, "with_it": 3.64}, "d_band_centre_of_the_bonded_atoms_when_clean_eV": -2.45, "largest_move_of_a_slab_atom_Å": 0.28, "wavenumbers_cm-1": "115i 32 46 57 71 80 99 113 134 146 172 196 200 205 222 224 236 266 270 308 324 347 407 459 476 507 524 551 818 845 849 895 919 925 973 978 1008 1055 1067 1086 1101 1109 1156 1170 1173 1227 1256 1284 1307 1335 1350 1355 1393 1402 1410 1418 1421 1426 1427 1430 1432 1441 1451 1458 2767 2817 2878 2893 2903 2906 2910 2918 2930 2964 2974 2983 2996 3002 3003 3026 3041", "structure_Å": "Zn1 0.00 0.00 1.95; C2 1.33 -2.05 2.23; H3 0.43 -2.05 2.88; H4 1.47 -3.14 2.06; C5 2.57 -1.49 2.93; H6 3.49 -1.73 2.37; H7 2.56 -0.40 3.04; H8 2.69 -1.94 3.94; C9 -3.69 -1.29 3.54; H10 -4.29 -1.61 2.67; H11 -4.35 -0.77 4.25; H12 -3.28 -2.19 4.02; C13 -2.56 -0.38 3.07; H14 -3.02 0.51 2.57; O15 -1.70 -1.06 2.17; C16 -1.69 0.08 4.25; H17 -2.29 0.65 4.99; H18 -1.29 -0.82 4.74; N19 -0.53 0.90 3.80; C20 0.54 0.89 4.81; H21 1.39 1.49 4.45; H22 0.87 -0.14 4.99; H23 0.18 1.33 5.76; C24 -0.95 2.30 3.54; H25 -1.31 2.76 4.47; H26 -1.76 2.32 2.79; H27 -0.11 2.87 3.14; Cu(s) 0.84 -1.44 0.22; Cu(s) -0.61 0.97 -0.13; Cu(s) 1.90 0.88 0.07; Cu(s) -1.91 -1.33 0.17"}}, "notes": ["Whatever has over nine atoms other than H is in a wider cell than the rest. Each energy is taken against its own cell's clean slab.", "In RPBE the reactant lies above the free molecule at this structure, so that method's rates here mean little.", "No barrier was sought between the gas and its adsorbed state."], "run_times": ["a search for a fragment's poses with the learned potential PET-MAD (127 atoms): 1,073 s on 16 vCPUs (AMD EPYC).", "a search for a step's saddles with the learned potential PET-MAD (127 atoms): 4,098 s on 16 vCPUs (Intel Xeon).", "rev-vdW-DF2 search for a saddle and its ends in our DFT code, with the learned potential PET-MAD choosing the steps, 2 runs (127 atoms): 1,211 to 4,196 s each on 16 vCPUs (Intel Xeon).", "rev-vdW-DF2 relaxation of a slab in our DFT code (100 atoms): 52 s on 16 vCPUs (AMD EPYC).", "rev-vdW-DF2 single point on a slab in our DFT code, with a search for lower electronic states, 3 runs (100 to 127 atoms): 39 to 812 s each on 16 vCPUs (AMD EPYC, Intel Xeon).", "r²SCAN+rVV10 single point on a slab in our DFT code, with a search for lower electronic states, 2 runs (100 to 127 atoms): 264 to 347 s each on 16 vCPUs (AMD EPYC).", "optB88-vdW single point on a slab in our DFT code, with a search for lower electronic states, 2 runs (100 to 127 atoms): 122 to 194 s each on 16 vCPUs (AMD EPYC, Intel Xeon).", "RPBE single point on a slab in our DFT code, with a search for lower electronic states, 2 runs (100 to 127 atoms): 78 to 118 s each on 16 vCPUs (AMD EPYC, Intel Xeon).", "searches for saddles and their ends with a learned potential, and not DFT (127 atoms): 33 s on one shared H100.", "rev-vdW-DF2 force constants of an adsorbate by finite differences in our DFT code, 5 runs (127 atoms): 1,287 to 3,738 s each on 16 vCPUs (AMD EPYC, Intel Xeon)."]}